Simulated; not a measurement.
{"formula": "Y3FeIn2Al3", "space_group": "P-62m", "property": "Bader charges", "method": {"name": "r²SCAN, with Bader's analysis of the density", "program": "our DFT code", "known_error": "In our tests on over 100 crystals, our DFT code's and VASP's mean charges of an element differed by 0.01 e in the median, and by about 0.3 e at most, in perchlorates, where our DFT code's match a calculation with all the electrons."}, "notes": ["A Bader charge is not an oxidation state: in a salt it's usually smaller, and in an alloy it also counts how the atoms share the space.", "Our own script averages the atoms' charges, and gives any maximum of the density on a bond between two like atoms of a non-metal or metalloid to those atoms.", "Electrons between the atoms, as in an electride, count as an atom's unless the density has a maximum there.", "The remaining notes are on the crystal's structure and ground state.", "r²SCAN puts the magnetic metals Cr, Fe and Co too low in energy beside many of their compounds, so one that has been made can seem unstable, most of all where that element is among its competing phases.", "r²SCAN can give a metal moments that are too large, or that the real one lacks, and can choose the wrong order."], "caution": "The crystal's structure or ground state is in some doubt; see the notes after the results.", "structure": {"cell": {"a": 7.187, "c": 4.378}, "sites": [["Y", "3f", 0.4021, 0, 0], ["Fe", "1a", 0, 0, 0], ["In", "2d", "1/3", "2/3", 0.5], ["Al", "3g", 0.7753, 0, 0.5]], "relaxed_in": "r²SCAN", "starting_structure": "a calculated one from the Alexandria database"}, "values": {"mean_charges_e": {"Y": 1.55, "Fe": -1.49, "In": -1.78, "Al": 0.14}, "mean_basin_volumes_Å3": {"Y": 16.9, "Fe": 23.8, "In": 32.8, "Al": 18.6}}, "ground_state": {"method": "r²SCAN", "program": "our DFT code", "energy_above_hull_meV_per_atom": 69, "magnetic_order": "antiferromagnetic"}, "notes_on_the_results": {"notes": ["The remaining notes are on the crystal's structure and ground state.", "In its magnetic order, a distortion shifts atoms by up to 0.04 Å, which is averaged out in the structure that is given."]}, "run_times": {"this_property": ["Our DFT code, r²SCAN single point with Bader charges (18 atoms, 240 k-points, spin-polarised): 91 s on 16 vCPUs (AMD EPYC)."]}}